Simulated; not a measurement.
{"formula": "ScCrC2", "space_group": "P6_3/mmc", "property": "magnetocrystalline anisotropy and orbital moments", "method": {"name": "r²SCAN with spin–orbit coupling, in the projected form, by second variation, summed by tetrahedra", "program": "dft", "known_error": "On 20 ferromagnetic metals in our tests, given their measured structures and orders, it had the measured easy direction for 16 and the anisotropy constant within a factor of two for 10, but another order can reverse its sign. r²SCAN has no unique form for spins that can tilt. On 60 random magnets with small cells, in the DFT code but with smearing, older PAW data and coarser k-meshes, the spin–orbit part in its multicollinear form, which we trust less, differed from the projected form's by a median of 21%, and had the other sign for 6. In the projected form, second variation came within 10% of self-consistent runs for 56 of the 58 of those that had both."}, "notes": ["The anisotropy is for 0 K, and includes the dipolar energy. We haven't tested the orbital moments against measurements.", "The remaining notes are on the crystal's structure and ground state.", "r²SCAN puts the magnetic metals Cr, Fe and Co too low in energy beside many of their compounds, so one that has been made can seem unstable, most of all where that element is among its competing phases.", "r²SCAN can give a metal moments that are too large, or that the real one lacks, and can choose the wrong order."], "structure": {"cell": {"a": 3.266, "c": 9.007}, "sites": [["Sc", "2a", 0, 0, 0], ["Cr", "2c", "1/3", "2/3", 0.25], ["C", "4f", "1/3", "2/3", 0.6651]], "relaxed_in": "r²SCAN", "starting_structure": "a calculated one from the Materials Project"}, "values": {"anisotropy_constant_MJ_per_m3": 0.072, "anisotropy_energy_meV_per_magnetic_atom": 0.019, "easy_axis": "[110]", "hard_axis": "[1 −1 0]", "direction_is_clear_of_the_k_point_error": true, "orbital_moments_μB": {"spins along [110]": {"Cr": -0.008}, "spins along c": {"Cr": -0.019}}}, "ground_state": {"method": "r²SCAN", "program": "dft", "energy_above_hull_meV_per_atom": 1, "magnetic_order": "antiferromagnetic"}, "notes_on_the_results": {"notes": ["In the calculated order, spins are opposed in 2/3 of the Cr–Cr pairs at 3.27 Å. The real crystal's pattern can be another.", "Spin–orbit coupling is added to the collinear state by second variation. In r²SCAN the spin moments within atomic spheres are Sc ±0.04, Cr ±1.21 μB.", "The easiest direction is [110]. Spins along c cost 0.0186 meV per magnetic atom more, and along [1 −1 0], the hardest, 0.0203. The barrier between the first two is K = 0.072 MJ/m³, to within about 0.016 from the k-points and how they are summed. The order has less symmetry than the crystal, and these directions are for one of its domains.", "In meV per magnetic atom, the energy along c less that along [110] is made of +0.0153 from spin–orbit coupling in second variation with smearing, −0.0020 from removing the smearing and +0.0053 from the dipolar fields between the atoms (without a sample's shape). Half the change in each element's spin–orbit energy is Sc −0.0014, Cr +0.0168, C +0.0000. That splits what two elements cause together equally between them, and would add up to the first part if second order were exact.", "Orbital moments are means over a site's atoms, projected on orthogonalised (Löwdin) atomic orbitals, in second variation, and positive where parallel to the atom's spin.", "The dipolar part is summed over the spin density of the run without spin–orbit coupling. It leaves out each atom's field on itself, taking an atom to be all the points that lie nearest to it. With touching spheres as the atoms, it would be +0.0021 meV per magnetic atom, in place of +0.0053.", "In its projected form, r²SCAN sees the spin density only along the direction that is being tested, so a tilt of the spins away from that direction has no exchange field.", "The finest k-mesh has 960 points. The directions' energies are summed on it by tetrahedra, which have no smearing but converge more slowly with the k-mesh. The density, the spin and orbital moments and the elements' shares have a Gaussian smearing of 0.1 eV. The PAW data and the cutoff, of 528 eV, are the defaults of the DFT code.", "The remaining notes are on the crystal's structure and ground state.", "The crystal's relaxation began in space group Pmmn with 16 atoms in the primitive cell, and ended within 0.03 Å of the higher symmetry of space group P6_3/mmc."]}, "run_times": {"this_property": ["r²SCAN single point (32 atoms, 120 k-points, spin-polarised): 34 s on 8 vCPUs (Intel Xeon).", "NumPy and SciPy, dipolar sum over the spin density: 8 s on 8 vCPUs (Intel Xeon).", "r²SCAN single point with force-theorem magnetic anisotropy, continued from the converged state (32 atoms, 120 k-points, 960-point k-mesh for the non-self-consistent bands, spin-polarised): 17 min on 8 vCPUs (Intel Xeon).", "Together these used 2.4 vCPU-hours."]}}